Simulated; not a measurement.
{"formula": "Ca2NiAsN", "space_group": "P4/mmm", "property": "Bader charges", "method": {"name": "r²SCAN, with Bader's analysis of the density", "program": "our DFT code", "known_error": "In our tests on over 100 crystals, our DFT code's and VASP's mean charges of an element differed by 0.01 e in the median, and by about 0.3 e at most, in perchlorates, where our DFT code's match a calculation with all the electrons."}, "notes": ["A Bader charge is not an oxidation state: in a salt it's usually smaller, and in an alloy it also counts how the atoms share the space.", "Our own script averages the atoms' charges, and gives any maximum of the density on a bond between two like atoms of a non-metal or metalloid to those atoms.", "Electrons between the atoms, as in an electride, count as an atom's unless the density has a maximum there."], "caution": "The crystal's structure or ground state is in some doubt; see the notes after the results.", "structure": {"cell": {"a": 5.108, "c": 3.487}, "sites": [["Ca", "2e", 0, 0.5, 0.5], ["Ni", "1a", 0, 0, 0], ["As", "1c", 0.5, 0.5, 0], ["N", "1b", 0, 0, 0.5]], "relaxed_in": "r²SCAN", "starting_structure": "a calculated one from the Alexandria database"}, "values": {"mean_charges_e": {"Ca": 1.43, "Ni": 0.22, "As": -1.58, "N": -1.49}, "mean_basin_volumes_Å3": {"Ca": 13.3, "Ni": 16.5, "As": 34.0, "N": 13.9}}, "ground_state": {"method": "r²SCAN", "program": "our DFT code", "energy_above_hull_meV_per_atom": 73, "magnetic_order": "ferromagnetic", "kind_of_order_is_decided_in_this_method": false}, "notes_on_the_results": {"notes": ["The remaining notes are on the crystal's structure and ground state.", "DFT often gives a metal weak moments that the real one lacks, so this one's may not be real."]}, "run_times": {"this_property": ["Our DFT code, r²SCAN single point with Bader charges (5 atoms, 980 k-points, spin-polarised): 59 s on 4 vCPUs (AMD EPYC)."]}}